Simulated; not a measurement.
{"film": "MoSi2", "face": "tetragonal MoSi₂(110)", "precursor": "Mo((CH3)3CN)2(N(CH3)2)2", "co_reactants": ["SiCl4", "H2"], "about": "A calculated cycle of thermal atomic layer deposition (ALD), in growth on one face of the film itself, so it says nothing of nucleation on another material. Its values are calculated, and use a measurement only where they say so. The precursor and the process may never have been tried, and volatility wasn't calculated. * marks an adsorbed species, (g) a gas and (s) a solid. Formulas show which atoms are joined, and no multiple bonds.", "caveat": "In rev-vdW-DF2's tests of this slab with Cl, CO and an adatom, a finer k-mesh than the energies' moved an energy of adsorption by up to 0.005 eV (0.2%), a wider cell (where the site was the same) by 0.007 eV (0.3%), and more held layers by 0.04 eV (2.1%), where the percentages are of those energies' mean size. The film is taken to be this form of the crystal, though it may grow in another, or be amorphous.", "series": ["Thermal ALD on tetragonal MoSi₂(110) with SiCl4 and then H2, in which the metal's precursor changes", "Thermal ALD on tetragonal MoSi₂(110) from Mo((CH3)3CN)2(N(CH3)2)2, in which the co-reactant changes", "Thermal ALD from Mo((CH3)3CN)2(N(CH3)2)2 and SiCl4 and then H2, in which the film or its face changes"], "conditions": "Mo((CH3)3CN)2(N(CH3)2)2 at 10 Pa for 2 s, then SiCl4 at 100 Pa for 10 s, then H2 at 100 Pa for 10 s, each followed by 5 s in vacuum.", "method": {"slab": "The slab was cut from the crystal at rev-vdW-DF2's lattice (a = 3.215, c = 7.867 Å), and is 6.8 Å thick, with its lowest 50% of atoms held and Mo and Si outermost. In rev-vdW-DF2 its surface energy is 8% above that of the lowest face that was tried, (112), at chemical potentials midway between those of the film's equilibria with its two neighbouring solids.", "dft": "Plane-wave PAW DFT in our DFT code. Each adsorbed fragment and each step was calculated alone on a slab about 11 to 14 Å wide. Learned potentials proposed poses and paths, and rev-vdW-DF2 gave the structures and the adsorbates' harmonic vibrations. r²SCAN+rVV10, optB88-vdW and RPBE are single points on those. optB88-vdW is close kin to rev-vdW-DF2, so their agreement shows little. RPBE has no dispersion, and can leave a molecule unbound on those structures, which acts as a false barrier to its landing, so its kinetics means little for bulky precursors.", "network": "The steps were listed by rule: the loss of each ligand, the scissions of small fragments, chosen transfers of H and of ligands, and the ways to volatile products. A step outside that list may be faster. A metal complex or silane that any of our cycles doses is taken only in the pose in which it lands, even where a step makes it on the face. Some have a form that is lower by 0.2 to about 2 eV, so such a step can be far too slow. A larger ligand breaks down only by the one or two routes that a rough search with the learned potential PET-MAD found easiest, and takes H in one order. That choice matters: for one Ru precursor, adding other cycles' carbon fragments cut the growth 7 to 600 times, and the precursor's own deposition thousands of times.", "rates": "Harmonic transition-state theory, on the adsorbates' own modes less a saddle's lowest, with those under 50 cm⁻¹ raised to that, and ideal gases with their full entropy. There's no tunnelling, and equivalent paths count once. Diffusion and a molecule's landing in its adsorbed state are assumed to have no barrier. An atom joins or leaves a solid, with no barrier, as a bare adatom. On a flat face a lone one usually lies well above the solid, so the last ligand may leave more easily at a real step or island. A metal atom can also do so with one of the face's O, as at a kink, and in a further run with one halogen. Either can give etching, which may or may not be real. Where DFT's layers of a compound film's own elements, or of Al or Zn, gather into islands, atoms also pass straight between those and the solids, which can speed etching as well as growth, though a step's values are a lone adatom's. Other atoms first have to leave theirs.", "simulation": "Our own mean-field rate equations, with 15 sites a nm² and nothing fitted to measurements, ran from the clean face for up to 100 cycles. Residues can go on building up for thousands, so even a growth that isn't marked as still changing may later fall, or stop. By-products never return, one with a metal, Si or B but no C or H leaves no faster than its vapour pressure in that functional allows (where it isn't also a reactant, and the calculated solids and 100 Pa of O2 can make it up; RPBE's is often many powers of ten above the others', and can give false etching), and the face keeps its structure. In a cycle, residues stay on top and block the face, and a solid that their chemical potentials favour is only noted. The precursor was also run by itself, on the steps that all its cycles on this face share, and once more with its metal's carbides, nitrides, oxides and phosphides free to grow and one atomic layer of the film within reach. Any carbon of its own can also become graphite, with no barrier, in a third such run, and in no other. In those three its own O, and its N except on a nitride, are crowded as its other fragments are. No other solid has a surface of its own, so the model can miss the growth of an oxide that ends a real window. The cycles ended sooner only where they repeated exactly, or were very slow to integrate. Any others are marked as still changing if their deposit varied by over 5% plus 0.005 atoms a nm² in the last 30, unless they swing. A swing's mean can depend on the time steps. The metal and each calculated compound of the film's two elements can grow, with no barrier to nucleation or to mixing, though a bare metal atom reaches a compound only through its pure solid, and one atomic layer of the earlier film can react in each cycle, or in the whole of a reactant's run by itself. Many windows rest on that depth. Si or B that nothing takes up stays adsorbed, so its dose limits itself by assumption. Bare foreign adatoms that are under 1e-20 a site name no solid, unless the face also holds islands of them, or bare carbon chains.", "crowding": "A fragment's binding weakens as in DFT's layers of it, or of one with the same two or more atoms other than H, and steeply beyond the densest, which a small cell can make too sharp for a large ligand. Any other, and NH3, is raised by the layer's spreading pressure times its van der Waals footprint, and if it's volatile by at most its binding. Any attraction in DFT's layers is left out, unless single atoms gather into islands. A gas with a calculated vapour pressure counts as volatile above 1e-4 Pa, a sharp switch that can itself start or stop the growth. Only this cycle's own layers lend their curves, so another cycle on this face may crowd the same fragment differently. A molecule that may lie on top of the layer takes almost no room, so one that evaporates slowly can pile up past a layer. A metal complex's saddle is raised as its reactants are, and any other by the mean of its two sides. There are no hydrogen bonds between unlike species, so NH3 and H2O are hindered too much. In 5678 of our rev-vdW-DF2 calculations of a fragment or a saddle in a layer of another, made after this rule was chosen, the mean rise was 0.52 eV, and 0.80 eV by this rule, whose mean error was 0.50 eV (77% of the rises' mean size). 40% of those layers were of O, CO, Cl or F, and 75% on pure metals. A full layer can jam, since a step's products need their whole size in it, which can give a false lack of growth. Growth can be very sensitive to those sizes: making one residue 7% smaller cut one cycle's a hundredfold, and giving fragments that differ only in H their own sizes, in place of one, moved some onsets by over 200 K, in several functionals alike. The model also assumes that H crowds only H, that bare metal atoms crowd only each other, that a co-reactant's own O, N, halogen, Si, B, Al or Zn species crowd only each other (but for O beside a halide or oxide precursor), and that all the rest crowd each other. In DFT's layers those groups do crowd each other. The assumption stands in for a real layer's defects and for reactions on top of it, so the groups' amounts can add up to more than a real face holds. One further run has a single group. Where a layer was calculated in two cells, and its lone fragment binds more strongly in the wider one than in the narrower, that gain is left out, as is any smaller repulsion."}, "checks_against_measurements": ["This model missed our pass mark against published processes (70% of each outcome right, and temperatures within 50 K, better than guessing their median and 75% in order). So did an earlier version, whose cases guided its changes. It ran at its own doses, on flat faces, and is fitted to no case, but wasn't built blind to any. Growth counted, self-limited or not, at any temperature that the paper tried, unless one foreign solid stayed favoured. The figures are rev-vdW-DF2's. Its new cases are too few for a pass. Of 6 processes that grew the metal, it grew it in 3, but all of those are just old cases with one more dose. In 6 that grew an oxide or a nitride, it grew no metal, but nothing else either. For 7 precursors, its temperatures of decomposition were a mean 219 K from the published ones (42% of the absolute temperature; +162 K with its sign), or 120 K (23%; +40 K) if their carbon can become graphite, against 85 K for guessing their median. Many of the published ones are only upper bounds, and one is disputed. On the old cases, which are no test of the changes, it grew the metal in 19 of the 24 that did (RPBE in 4, and rev-vdW-DF2 in 2 if every adsorbate crowds every other), and wrongly in 3 of the 11 that didn't. It was off by 78 K (16%; +58 K) in 18 lowest reported temperatures of growth, against 47 K for guessing, and by 267 K (50%; +255 K) in 8 of decomposition, or 126 K (24%; +37 K) with graphite, against 86 K. Temperatures outside 50 to 650 °C count as those ends, and without graphite 9 of the 15 precursors didn't decompose below 650 °C. Most of the processes that grew the metal burn the ligands of Ru, Rh or Ir, and none confirms the model's growth from a chloride, or of a silicide or an aluminide.", "The model also missed our pass mark on published processes for Co, Cu, Ni, Pt, W and four nitrides, with no silicide or aluminide among them. They were listed beforehand, but the model was then changed after runs on closely related cycles, and a few weren't calculated. In rev-vdW-DF2 it grew the metal in 13 of 15 that did (7 if every adsorbate crowds every other, and 4 in RPBE), though two of those were only a Cu precursor's own decomposition. The count stayed at 13 until more of nitrogen's steps were added, which made it 14, but that came after these results had been seen, so the gain is no test. It grew the metal in just 2 of 12 more that had been set aside as poorer tests. It grew a conducting nitride in 2 of 10 that did, and only from 450 °C. Of 28 that gave an oxide, another nitride or nothing, it wrongly grew the conductor in 11 (4 with that crowding), and nothing in 14. With O₂ or O₃ as the only co-reactant, all 12 processes of Co, Cu, Ni and W really gave oxides, but it gave the metal in 7. It was off by a mean 122 K (23% of the absolute temperature; +89 K with its sign) in 11 lowest reported temperatures of growth, most of all on the nitrides, against 79 K for guessing their median. In 11 temperatures of decomposition, many only bounds and none on Cu or Ni, it was off by 264 K (51%; +264 K), or 135 K (26%; +84 K) with graphite, against 66 K. Those figures count as 650 °C the 2 that didn't grow below that, and the 7 that didn't decompose (1 with graphite).", "Against the tabulated enthalpies of 26 whole reactions of 12 precursors (halides, carbonyls and RuO₄), for each molecule of precursor, the mean absolute error was 1.57 eV (47% of the mean size) in rev-vdW-DF2, 1.59 (47%) in r²SCAN+rVV10, 1.94 (57%) in optB88-vdW and 1.76 (52%) in RPBE. Every one was too far uphill in every method, so the methods' spread doesn't show this error. VASP repeated three of them in all but RPBE, and was a further 0.05 to 0.36 eV uphill (2% to 13% of the error). In rev-vdW-DF2, 93 differences between them of over 0.3 eV (5.1 on average) were 15% off, and 95% had the right sign. So rev-vdW-DF2 missed our pass mark (0.5 eV and 15%). For 3 that burn two precursors' ligands, the mean absolute error was 5.53 eV (8.9% of the mean size) in rev-vdW-DF2, 4.46 (7.1%) in r²SCAN+rVV10, 5.67 (9.1%) in optB88-vdW and 4.88 (7.8%) in RPBE. So rev-vdW-DF2 missed our pass mark (the same).", "Against 15 barriers of small molecules on Ru, Rh, Ir and NiAl, derived from measurements (three are those of functionals that match molecular beams, one of them RPBE), the mean absolute error was 0.41 eV (46% of the mean size) in rev-vdW-DF2, 0.50 (55%) in r²SCAN+rVV10, 0.35 (39%) in optB88-vdW and 0.16 (18%) in RPBE. On average rev-vdW-DF2 put the 7 from the gas 0.56 eV (77%) too low, the 5 splittings on the surface 0.29 eV (31%) too low and the 3 recombinations 0.28 eV (22%) too high. In rev-vdW-DF2, 29 differences between them of over 0.2 eV (0.87 on average) were 58% off, and 86% had the right sign. So rev-vdW-DF2 missed our pass mark (0.2 eV and 25%, with differences under 50% off and 85% right in sign). RPBE met it. Trends between faces are barely tested. No measured case had a halogen, a precursor or a large ligand, or was on Mo or a silicide.", "Against 9 binding energies of H, O and small molecules on Ru, Rh and Ir, derived from measurements, the mean absolute error was 0.33 eV (29% of the mean size) in rev-vdW-DF2, 0.49 (43%) in r²SCAN+rVV10, 0.33 (29%) in optB88-vdW and 0.29 (25%) in RPBE. In rev-vdW-DF2, all of them were too strong. RPBE's error is mostly that of NH₃ and two alkanes, which it binds too weakly or not at all. In rev-vdW-DF2, 7 differences between them of over 0.2 eV (0.61 on average) were 25% off, and 100% had the right sign. So rev-vdW-DF2 missed our pass mark (0.2 eV and 25%, with differences under 50% off and 85% right in sign). Trends between faces are barely tested. No measured case had a halogen, a precursor or a large ligand, or was on Mo or a compound."], "this_network": {"fragments": 97, "steps": {"with a saddle": 138, "with no saddle on their lowest proposed path": 5, "with an estimated top": 4, "dropped, since a fragment of theirs falls apart by itself": 1}, "layers": 19}, "how_steps_are_given": "Each functional's list is the reaction energy and the barrier (electronic, in eV), and log10 of the rate constant per second at 200, 300 and 400 °C. All are for the bare face, and count from reactants that lie apart, so crowding changes them. A rate is the constant times each reactant's coverage, and a landing's is for one site at its dose's pressure. The bonds and the prefactor are rev-vdW-DF2's, and the prefactor goes with the electronic barrier at 300 °C. The lists of fastest steps rank only scissions, chosen transfers and desorption, and not additions or most other reverse steps, which may be faster.", "cycle": {"simulation": "rev-vdW-DF2's at 400 °C", "outcome": "self-limited growth, off the film's composition, with solid Si3N4 favoured", "its last cycle's balance for each Mo atom, to two figures, without traces but with side reactions, which an endless supply of gas can make huge": "Mo((CH3)3CN)2(N(CH3)2)2(g) + 6 SiCl4(g) + 3.9 H2(g) → 0.047 Mo5Si3(s) + 0.26 Mo3Si(s) + 2 CH3C(CH2)CH3(g) + 0.28 CH3NCH2(g) + 5.6 SiCl2(g) + 0.073 C2H4(g) + 0.098 C2H2(g) + 1.8 HCN(g) + 0.97 N2(g) + 1.3 CH4(g) + 13 HCl(g)", "route": "One closed route along that cycle's net flows, for one unit of Mo3Si. Others run beside it, so its net reaction needn't be the balance. On balance this route takes up no H2.", "net": {"reaction": "3 Mo((CH3)3CN)2(N(CH3)2)2(g) + 5 SiCl4(g) → Mo3Si(s) + 6 CH3C(CH2)CH3(g) + 6 CH3NCH2(g) + 4 SiCl2(g) + 3 N2(g) + 12 HCl(g)", "electronic energy, and free energy at 200, 300 and 400 °C with each gas at 1 bar, in eV": {"rev-vdW-DF2": [25.45, 5.87, 2.3, -1.27], "r²SCAN+rVV10": [28.53, 8.95, 5.38, 1.81], "optB88-vdW": [26.26, 6.68, 3.11, -0.46], "RPBE": [20.01, 0.44, -3.13, -6.7]}, "agreement": "The functionals disagree on the sign at 300 °C, where they differ by up to 8.51 eV, or 245% of its mean size.", "by_other_methods": {"about": "Enthalpy at 298 K, partly from measurement. The gases and the solid's free atoms are in each method, in Gaussians, with rev-vdW-DF2's vibrations. The atoms condense by their elements' measured enthalpies of sublimation (CRC Handbook, 2000), and a compound forms from its elements in rev-vdW-DF2. It has no spin–orbit coupling, whose lowering of a heavy atom would put deposition further downhill. No rate or simulation uses it. Against the tabulated enthalpies of 12 reductions of gaseous halides and oxides by H₂, the mean absolute error was 0.46 eV (20% of the mean size) in ωB97M-V, 0.55 (23%) in ωB97M(2) and 0.35 (15%) in CCSD(T). So ωB97M-V missed our pass mark (0.5 eV and 15%). On the 26 reactions by which the slabs' methods were checked, the mean absolute error was 0.72 eV (21% of the mean size) in ωB97M-V, 0.85 (25%) in ωB97M(2) and 0.32 (9.4%) in CCSD(T). On the 3 that burn ligands, the mean absolute error was 1.68 eV (2.7% of the mean size) in ωB97M-V, 1.68 (2.7%) in ωB97M(2) and 0.32 (2.1%) in CCSD(T) (on the 1 that gave a value). No scored case had Rh or Ir.", "enthalpy_at_25_°C_eV": {"ωB97M-V": 19.06, "ωB97M(2)": 21.91}}}, "doses": [{"dose": "Mo((CH3)3CN)2(N(CH3)2)2", "sum": "3/4 Mo5Si3(s) + 3 Mo((CH3)3CN)2(N(CH3)2)2(g) → 9/4 Mo3Si(s) + 6 CH3C(CH2)CH3(g) + 6 CH3NCH2(g) + 6 H2(g) + 3 N2(g)", "steps": [{"step": "Mo((CH3)3CN)2(N(CH3)2)2(g) → Mo((CH3)3CN)2(N(CH3)2)2*", "times": "3", "rev-vdW-DF2": [-3.18, 0.0, 3.7, 3.6, 3.6], "r²SCAN+rVV10": [-3.31, 0.0, 3.7, 3.6, 3.6], "optB88-vdW": [-3.28, 0.0, 3.7, 3.6, 3.6], "RPBE": [0.59, 0.59, -14.2, -13.0, -12.1]}, {"step": "Mo((CH3)3CN)2(N(CH3)2)2* → Mo((CH3)3CN)2(CH3NCH2)(N(CH3)2)* + H*", "times": "3", "rev-vdW-DF2": [0.08, 0.38, 9.9, 10.5, 10.9], "r²SCAN+rVV10": [0.14, 0.42, 9.5, 10.1, 10.6], "optB88-vdW": [0.15, 0.38, 10.0, 10.5, 10.9], "RPBE": [0.18, 0.38, 9.9, 10.5, 10.9], "bonds_at_the_saddle": "C–H 1.83 Å", "log10_prefactor": 13.8}, {"step": "Mo((CH3)3CN)2(CH3NCH2)(N(CH3)2)* → Mo((CH3)3CN)2(N(CH3)2)* + CH3NCH2*", "times": "3", "rev-vdW-DF2": [-1.46, 0.41, 8.7, 9.5, 10.0], "r²SCAN+rVV10": [-1.67, 0.39, 9.0, 9.7, 10.2], "optB88-vdW": [-1.41, 0.37, 9.2, 9.9, 10.4], "RPBE": [-1.66, 0.12, 11.9, 12.1, 12.3], "bonds_at_the_saddle": "Mo–N 3.35 Å", "log10_prefactor": 13.1}, {"step": "Mo((CH3)3CN)2(N(CH3)2)* → Mo((CH3)3CN)2* + N(CH3)2*", "times": "3", "rev-vdW-DF2": [-0.13, 0.42, 9.3, 10.0, 10.6], "r²SCAN+rVV10": [-0.07, 0.54, 8.0, 8.9, 9.6], "optB88-vdW": [-0.1, 0.42, 9.3, 10.0, 10.5], "RPBE": [-0.31, 0.58, 7.6, 8.6, 9.3], "bonds_at_the_saddle": "Mo–N 2.97 Å", "log10_prefactor": 13.7}, {"step": "Mo((CH3)3CN)2* → Mo((CH3)3CN)* + (CH3)3CN*", "times": "3", "rev-vdW-DF2": [0.47, 1.35, -1.0, 1.4, 3.1], "r²SCAN+rVV10": [0.37, 1.41, -1.6, 0.9, 2.7], "optB88-vdW": [0.52, 1.39, -1.4, 1.1, 2.9], "RPBE": [0.62, 1.62, -3.9, -0.9, 1.1], "bonds_at_the_saddle": "Mo–N 2.89 Å", "log10_prefactor": 13.3}, {"step": "Mo((CH3)3CN)* → Mo* + (CH3)3CN*", "times": "3", "rev-vdW-DF2": [-0.18, 0.34, 8.3, 8.9, 9.3], "r²SCAN+rVV10": [-0.2, 0.35, 8.1, 8.8, 9.3], "optB88-vdW": [-0.21, 0.31, 8.6, 9.1, 9.6], "RPBE": [0.03, 0.59, 5.6, 6.7, 7.4], "bonds_at_the_saddle": "Mo–C 3.13 Å", "log10_prefactor": 11.9}, {"step": "(CH3)3CN* → CH3C(CH2)(CH3)N* + H*", "times": "6", "rev-vdW-DF2": [0.5, 1.11, 1.9, 3.7, 5.0], "r²SCAN+rVV10": [0.62, 1.22, 0.7, 2.7, 4.1], "optB88-vdW": [0.52, 1.21, 0.8, 2.8, 4.2], "RPBE": [0.68, 1.27, 0.1, 2.3, 3.7], "bonds_at_the_saddle": "C–H 1.68 Å", "log10_prefactor": 13.4}, {"step": "CH3C(CH2)(CH3)N* → CH3C(CH2)CH3* + N*", "times": "6", "rev-vdW-DF2": [-0.34, 0.54, 7.8, 8.8, 9.5], "r²SCAN+rVV10": [0.49, 8.3, 9.2, 9.9], "optB88-vdW": [-0.31, 0.5, 8.3, 9.2, 9.8], "RPBE": [-0.14, 0.57, 7.6, 8.6, 9.3], "bonds_at_the_saddle": "C–N 2.06 Å", "log10_prefactor": 13.6}, {"step": "CH3C(CH2)CH3* → CH3C(CH2)CH3(g)", "times": "6", "rev-vdW-DF2": [1.16, 1.16, 6.4, 8.5, 10.0], "r²SCAN+rVV10": [1.3, 1.3, 4.9, 7.3, 9.0], "optB88-vdW": [1.09, 1.09, 7.2, 9.2, 10.5], "RPBE": [-0.16, 0.0, 13.0, 13.1, 13.1], "log10_prefactor": 18.7}, {"step": "N(CH3)2* → CH3NCH2* + H*", "times": "3", "rev-vdW-DF2": [-0.34, 0.93, 3.3, 4.8, 5.9], "r²SCAN+rVV10": [-0.47, 0.98, 2.8, 4.4, 5.5], "optB88-vdW": [-0.27, 0.94, 3.2, 4.8, 5.8], "RPBE": [0.01, 1.0, 2.5, 4.1, 5.3], "bonds_at_the_saddle": "C–H 1.66 Å", "log10_prefactor": 13.0}, {"step": "CH3NCH2* → CH3NCH2(g)", "times": "6", "rev-vdW-DF2": [2.15, 2.15, -4.0, -0.1, 2.6], "r²SCAN+rVV10": [2.36, 2.36, -6.2, -2.0, 1.0], "optB88-vdW": [2.09, 2.09, -3.3, 0.4, 3.0], "RPBE": [1.02, 1.02, 8.0, 9.8, 11.0], "log10_prefactor": 18.8}, {"step": "3/4 Mo5Si3(s) → 5/4 Mo3Si(s) + Si*", "reaction_energy_eV": {"rev-vdW-DF2": 0.4, "r²SCAN+rVV10": 0.45, "optB88-vdW": 0.32, "RPBE": 0.5}}, {"step": "2 H* → H2*", "times": "6", "rev-vdW-DF2": [-0.14, 0.15, 11.0, 11.3, 11.5], "r²SCAN+rVV10": [-0.21, 0.1, 11.5, 11.7, 11.8], "optB88-vdW": [-0.1, 0.22, 10.3, 10.7, 11.0], "RPBE": [-0.2, 0.11, 11.4, 11.6, 11.8], "bonds_at_the_saddle": "H–H 1.38 Å", "log10_prefactor": 12.6}, {"step": "H2* → H2(g)", "times": "6", "rev-vdW-DF2": [0.61, 0.61, 8.6, 9.6, 10.3], "r²SCAN+rVV10": [0.69, 0.69, 7.7, 8.9, 9.7], "optB88-vdW": [0.55, 0.55, 9.3, 10.1, 10.7], "RPBE": [0.38, 0.38, 11.1, 11.6, 12.0], "log10_prefactor": 15.0}, {"step": "2 N* → N2*", "times": "3", "rev-vdW-DF2": [1.72, 2.87, -17.5, -12.2, -8.4], "r²SCAN+rVV10": [2.17, 3.35, -22.7, -16.4, -12.1], "optB88-vdW": [1.77, 2.92, -18.1, -12.6, -8.8], "RPBE": [1.21, 2.75, -16.2, -11.1, -7.5], "bonds_at_the_saddle": "N–N 1.88 Å", "log10_prefactor": 13.1}, {"step": "N2* → N2(g)", "times": "3", "rev-vdW-DF2": [1.01, 1.01, 5.2, 6.9, 8.1], "r²SCAN+rVV10": [1.01, 1.01, 5.2, 6.9, 8.1], "optB88-vdW": [1.0, 1.0, 5.3, 7.0, 8.2], "RPBE": [0.56, 0.56, 9.9, 10.8, 11.4], "log10_prefactor": 15.8}, {"step": "Mo* → Mo(s)", "times": "3", "reaction_energy_eV": {"rev-vdW-DF2": -1.89, "r²SCAN+rVV10": -2.04, "optB88-vdW": -1.8, "RPBE": -1.8}}, {"step": "3 Mo(s) + Si* → Mo3Si(s)", "reaction_energy_eV": {"rev-vdW-DF2": -0.9, "r²SCAN+rVV10": -1.05, "optB88-vdW": -0.75, "RPBE": -0.99}}]}, {"dose": "SiCl4", "sum": "5/4 Mo3Si(s) + 5 SiCl4(g) → 3/4 Mo5Si3(s) + 4 SiCl2(g) + 12 Cl*", "steps": [{"step": "SiCl4(g) → SiCl4*", "times": "5", "rev-vdW-DF2": [-1.82, 0.0, 4.8, 4.8, 4.7], "r²SCAN+rVV10": [-1.62, 0.0, 4.8, 4.8, 4.7], "optB88-vdW": [-1.85, 0.0, 4.8, 4.8, 4.7], "RPBE": [-0.37, 0.0, 4.8, 4.8, 4.6]}, {"step": "SiCl4* → SiCl3* + Cl*", "times": "5", "rev-vdW-DF2": [-0.46, 0.29, 9.4, 9.9, 10.3], "r²SCAN+rVV10": [-0.47, 0.25, 9.8, 10.3, 10.6], "optB88-vdW": [-0.45, 0.28, 9.5, 10.0, 10.4], "RPBE": [-0.51, 0.25, 9.8, 10.3, 10.6], "bonds_at_the_saddle": "Si–Cl 4.05 Å", "log10_prefactor": 12.5}, {"step": "SiCl3* → SiCl2* + Cl*", "times": "5", "rev-vdW-DF2": [-0.19, 0.05, 12.5, 12.6, 12.7], "r²SCAN+rVV10": [-0.36, 0.0, 13.0, 13.0, 13.0], "optB88-vdW": [-0.2, 0.01, 12.9, 12.9, 13.0], "RPBE": [-0.32, 0.0, 13.0, 13.1, 13.1], "bonds_at_the_saddle": "Si–Cl 2.83 Å", "log10_prefactor": 13.0}, {"step": "SiCl2* → SiCl* + Cl*", "rev-vdW-DF2": [-0.3, 0.13, 11.4, 11.7, 11.8], "r²SCAN+rVV10": [-0.27, 0.17, 11.0, 11.3, 11.5], "optB88-vdW": [-0.32, 0.12, 11.5, 11.7, 11.9], "RPBE": [-0.35, 0.15, 11.2, 11.5, 11.7], "bonds_at_the_saddle": "Cl–Si 2.73 Å", "log10_prefactor": 12.8}, {"step": "SiCl2* → SiCl2(g)", "times": "4", "rev-vdW-DF2": [2.53, 2.53, -8.9, -4.4, -1.3], "r²SCAN+rVV10": [2.92, 2.92, -13.1, -7.8, -4.2], "optB88-vdW": [2.46, 2.46, -8.2, -3.8, -0.8], "RPBE": [1.74, 1.74, -0.6, 2.5, 4.6], "log10_prefactor": 17.8}, {"step": "SiCl* → Cl* + Si*", "rev-vdW-DF2": [-0.42, 0.04, 11.9, 12.0, 12.0], "r²SCAN+rVV10": [-0.35, 0.18, 10.4, 10.7, 11.0], "optB88-vdW": [-0.45, 0.02, 12.1, 12.1, 12.2], "RPBE": [-0.19, 0.29, 9.3, 9.8, 10.2], "bonds_at_the_saddle": "Si–Cl 2.66 Å", "log10_prefactor": 12.3}, {"step": "5/4 Mo3Si(s) + Si* → 3/4 Mo5Si3(s)", "reaction_energy_eV": {"rev-vdW-DF2": -0.4, "r²SCAN+rVV10": -0.45, "optB88-vdW": -0.32, "RPBE": -0.5}}]}, {"dose": "H2", "sum": "6 H2(g) + 12 Cl* → 12 HCl(g)", "steps": [{"step": "H2(g) → H2*", "times": "6", "rev-vdW-DF2": [-0.61, 0.0, 5.8, 5.7, 5.7], "r²SCAN+rVV10": [-0.69, 0.0, 5.8, 5.7, 5.7], "optB88-vdW": [-0.55, 0.0, 5.8, 5.7, 5.7], "RPBE": [-0.38, 0.0, 5.8, 5.7, 5.7]}, {"step": "H2* → 2 H*", "times": "6", "rev-vdW-DF2": [0.14, 0.29, 10.7, 11.1, 11.4], "r²SCAN+rVV10": [0.21, 0.31, 10.4, 10.9, 11.2], "optB88-vdW": [0.1, 0.32, 10.4, 10.8, 11.2], "RPBE": [0.2, 0.31, 10.5, 10.9, 11.2], "bonds_at_the_saddle": "H–H 1.38 Å", "log10_prefactor": 13.6}, {"step": "Cl* + H* → HCl*", "times": "12", "rev-vdW-DF2": [1.17, 1.21, 0.2, 2.5, 4.1], "r²SCAN+rVV10": [1.17, 1.2, 0.2, 2.5, 4.1], "optB88-vdW": [1.23, 1.27, -0.5, 1.9, 3.6], "RPBE": [1.1, 1.12, 1.0, 3.2, 4.7], "bonds_at_the_saddle": "Cl–H 1.34 Å", "log10_prefactor": 13.1}, {"step": "HCl* → HCl(g)", "times": "12", "rev-vdW-DF2": [0.51, 0.51, 9.6, 10.4, 10.9], "r²SCAN+rVV10": [0.55, 0.55, 9.1, 10.0, 10.6], "optB88-vdW": [0.51, 0.51, 9.5, 10.3, 10.9], "RPBE": [0.04, 0.04, 13.0, 13.1, 13.1], "log10_prefactor": 14.9}]}]}, "competing_reactions": {"fastest_steps_of_each_reactant_and_ligand": {"Mo((CH3)3CN)2(N(CH3)2)2*": [{"step": "Mo((CH3)3CN)2(N(CH3)2)2* → Mo((CH3)3CN)2(CH3NCH2)(N(CH3)2)* + H*", "values": "as above"}, {"step": "Mo((CH3)3CN)2(N(CH3)2)2* → Mo((CH3)3CN)2(N(CH3)2)* + N(CH3)2*", "note": "Its top isn't a converged saddle, but is held where a learned potential's was.", "rev-vdW-DF2": [-1.04, 8.3, 9.3, 10.0], "r²SCAN+rVV10": [-1.06, 0.51, 8.5, 9.4, 10.1], "optB88-vdW": [-0.99, 0.56, 7.9, 9.0, 9.7], "RPBE": [-1.5, 0.29, 10.8, 11.3, 11.8], "log10_prefactor": 13.9}, {"step": "Mo((CH3)3CN)2(N(CH3)2)2* → Mo((CH3)3CN)(N(CH3)2)2* + (CH3)3CN*", "rev-vdW-DF2": [-1.88, 0.5, 7.3, 8.2, 8.8], "r²SCAN+rVV10": [-2.14, 0.45, 7.7, 8.5, 9.1], "optB88-vdW": [-1.78, 0.55, 6.7, 7.7, 8.4], "RPBE": [-2.04, 0.56, 6.6, 7.6, 8.3], "bonds_at_the_saddle": "Mo–N 2.98 Å", "log10_prefactor": 12.5}, {"step": "Mo((CH3)3CN)2(N(CH3)2)2* → Mo((CH3)3CN)2(N(CH3)2)2(g)", "rev-vdW-DF2": [3.18, 3.18, -9.4, -3.6, 0.5], "r²SCAN+rVV10": [3.31, 3.31, -10.8, -4.7, -0.4], "optB88-vdW": [3.28, 3.28, -10.4, -4.4, -0.1], "RPBE": [-0.59, 0.0, 13.0, 13.1, 13.1], "log10_prefactor": 24.4}], "SiCl4*": [{"step": "SiCl4* → SiCl3* + Cl*", "values": "as above"}, {"step": "SiCl4* → SiCl4(g)", "rev-vdW-DF2": [1.82, 1.82, -3.1, 0.2, 2.4], "r²SCAN+rVV10": [1.62, 1.62, -0.9, 1.9, 3.9], "optB88-vdW": [1.85, 1.85, -3.3, -0.1, 2.2], "RPBE": [0.37, 0.37, 12.5, 13.0, 13.1], "log10_prefactor": 16.2}], "H2*": [{"step": "H2* → 2 H*", "values": "as above"}, {"step": "H2* → H2(g)", "values": "as above"}], "(CH3)3CN*": [{"step": "(CH3)3CN* → CH3C(CH2)(CH3)N* + H*", "values": "as above"}], "N(CH3)2*": [{"step": "N(CH3)2* → CH3NCH2* + H*", "values": "as above"}]}, "the_precursor_alone": {"about": "One dose and purge of the precursor on the clean face at 400 °C, in rev-vdW-DF2's simulation.", "gases_given_off_less_taken_up_per_nm2": {"H2(g)": 6.5, "CH3C(CH2)CH3(g)": 2.5, "HCN(g)": 2.0, "Mo((CH3)3CN)2(N(CH3)2)2(g)": -1.2, "CH3NCH2(g)": 0.49, "N2(g)": 0.044}, "left_on_each_nm2": {"N*": 2.4, "C*": 0.98, "Si*": 0.9, "C2*": 0.5}, "one_of_its_routes": "3/7 MoSi2(s) + Mo((CH3)3CN)2(N(CH3)2)2(g) → 2/7 Mo5Si3(s) + 2 CH3C(CH2)CH3(g) + 2 CH3NCH2(g) + 2 H2(g) + 2 N*", "steps": [{"step": "Mo((CH3)3CN)2(N(CH3)2)2(g) → Mo((CH3)3CN)2(N(CH3)2)2*", "values": "as above"}, {"step": "Mo((CH3)3CN)2(N(CH3)2)2* → Mo((CH3)3CN)2(CH3NCH2)(N(CH3)2)* + H*", "values": "as above"}, {"step": "Mo((CH3)3CN)2(CH3NCH2)(N(CH3)2)* → Mo((CH3)3CN)2(N(CH3)2)* + CH3NCH2*", "values": "as above"}, {"step": "Mo((CH3)3CN)2(N(CH3)2)* → Mo((CH3)3CN)2* + N(CH3)2*", "values": "as above"}, {"step": "Mo((CH3)3CN)2* → Mo((CH3)3CN)* + (CH3)3CN*", "values": "as above"}, {"step": "Mo((CH3)3CN)* → Mo* + (CH3)3CN*", "values": "as above"}, {"step": "(CH3)3CN* → CH3C(CH2)(CH3)N* + H*", "times": "2", "values": "as above"}, {"step": "CH3C(CH2)(CH3)N* → CH3C(CH2)CH3* + N*", "times": "2", "values": "as above"}, {"step": "CH3C(CH2)CH3* → CH3C(CH2)CH3(g)", "times": "2", "values": "as above"}, {"step": "N(CH3)2* → CH3NCH2* + H*", "values": "as above"}, {"step": "CH3NCH2* → CH3NCH2(g)", "times": "2", "values": "as above"}, {"step": "2 H* → H2*", "times": "2", "values": "as above"}, {"step": "H2* → H2(g)", "times": "2", "values": "as above"}, {"step": "Mo* → Mo(s)", "values": "as above"}, {"step": "5/7 MoSi2(s) → 1/7 Mo5Si3(s) + Si*", "times": "3/5", "reaction_energy_eV": {"rev-vdW-DF2": 0.23, "r²SCAN+rVV10": 0.28, "optB88-vdW": 0.11, "RPBE": 0.3}}, {"step": "5/3 Mo(s) + Si* → 1/3 Mo5Si3(s)", "times": "3/5", "reaction_energy_eV": {"rev-vdW-DF2": -0.68, "r²SCAN+rVV10": -0.79, "optB88-vdW": -0.56, "RPBE": -0.77}}]}, "by_thermodynamics": {"about": "Each reactant's most favourable overall reaction by itself or with the film, whatever its rate, among the calculated solids and this network's gases, by rev-vdW-DF2's free energy at 300 °C.", "Mo((CH3)3CN)2(N(CH3)2)2": {"reaction": "13/6 MoSi2(s) + Mo((CH3)3CN)2(N(CH3)2)2(g) → Si3N4(s) + 19/6 MoC(s) + 4/3 SiC(s) + 15/2 CH4(g)", "electronic energy, and free energy at 200, 300 and 400 °C with each gas at 1 bar, in eV": {"rev-vdW-DF2": [-10.04, -14.23, -14.95, -15.66], "r²SCAN+rVV10": [-10.97, -15.16, -15.88, -16.59], "optB88-vdW": [-10.77, -14.96, -15.68, -16.39], "RPBE": [-8.23, -12.43, -13.14, -13.85]}, "agreement": "The functionals agree on the sign at 300 °C, where they differ by up to 2.74 eV, or 18% of its mean size."}, "SiCl4": "none", "H2": "none"}, "decomposition_in_the_gas": {"method": "Single points in Gaussian bases in our DFT code, on PBE0-D3(BJ) structures, for the single steps that a search with the learned potential OrbMol-v2 found likeliest. Saddles have transition-state theory's rates, and bonds that break without one a ceiling, from rejoining at every collision. The rates are for 10 Pa of the vapour in 100 Pa of N2, and are forward ones alone, so less is lost where the products rejoin. Surfaces, chains and routes of several steps aren't counted, and can be far faster. Against 5 measured rates of silanes' and aluminium alkyls' eliminations at high pressure, the rates were off by a mean factor of 18.1 in ωB97M-V, 19.8 in PBE0-D3(BJ) and 86.0 in r²SCAN-D4. As free-energy barriers, in ωB97M-V, 8 differences between them of over 0.2 eV (0.68 on average) were 29% off, and 100% had the right sign. So ωB97M-V missed our pass mark (tenfold, with differences under 50% off and 85% right in sign). No transition metal's rate was checked, nor the slowing at low pressure. These rates aren't in the simulation.", "Mo((CH3)3CN)2(N(CH3)2)2": {"fastest_at_400_°C": "Mo((CH3)3CN)2(N(CH3)2)2 → Mo(CH3C(CH3)N)((CH3)3CN)(N(CH3)2)2 + CH3", "log10 of a ceiling on the calculated channels' forward rate per second at 200, 300 and 400 °C": {"ωB97M-V": [-6.4, -2.9, 0.1], "PBE0-D3(BJ)": [-5.2, -2.0, 0.5], "r²SCAN-D4": [-5.2, -1.6, 1.5], "ωB97M(2)": [-6.3, -3.0, -0.6]}}, "SiCl4": {"fastest_at_400_°C": "SiCl4 → SiCl3 + Cl", "log10 of a ceiling on the calculated channels' forward rate per second at 200, 300 and 400 °C": {"ωB97M-V": [-33.7, -25.2, -19.3], "PBE0-D3(BJ)": [-31.8, -23.6, -18.0], "r²SCAN-D4": [-31.6, -23.5, -17.9], "ωB97M(2)": [-33.3, -24.9, -19.1], "CCSD(T)": [-32.7, -24.4, -18.6]}}, "H2": {"fastest_at_400_°C": "H2 → 2 H", "log10 of a ceiling on the calculated channels' forward rate per second at 200, 300 and 400 °C": {"ωB97M-V": [-39.8, -31.6, -25.8], "PBE0-D3(BJ)": [-38.0, -30.1, -24.5], "r²SCAN-D4": [-39.4, -31.3, -25.6], "ωB97M(2)": [-39.8, -31.6, -25.8], "CCSD(T)": [-40.2, -31.9, -26.1]}}}}, "simulated_growth": {"about": "Simulated every 25 °C. Growth is the metal's atoms a nm² in the last cycle, and counts from 0.15. It's unlimited, as in chemical vapour deposition, if it's over 30 or if a dose of the precursor by itself still deposits over a quarter as much after 200 to 1,900 s of it, on the shared steps, which lack any traps or routes that this cycle's add. That deposit may then still be changing, by tenfold or more. What one reactant deposits otherwise is named at about that share, and etching is a net loss of the metal. Such rates assume an endless supply of gas. Self-limited growth needn't be saturated, since the cycle may clear the residues that stop a reactant by itself. A window is where growth is self-limited, the metal's share of the deposit is within 9 at.% of the film's, the precursor doesn't go on depositing with its residues, and no foreign solid is named. One is named only if it's favoured at the end of every dose (in unlimited growth, of the precursor's), among the elements and the incomplete set of compounds, nearly all binary, that were calculated. The face also has to hold over one atom a nm² of each of its foreign elements, even if only in whole ligands, so a solid may be favoured within a window too. Of several, the one that gains most for each of its atoms is named, though another may be more stable. All four functionals put every checked deposition from a halide, a carbonyl or RuO4 too far uphill, by about half of its enthalpy's mean size, so a lack of growth, or etching, may be false even where they agree.", "doubt": "Any metal from the precursor by itself grows at this compound face's rates, though it would soon cover the face, so such growth may be false. The precursor's carbon has no sink in the model's main runs, so any that stays shuts the face, and limits the growth by assumption. A lack of deposition by the precursor alone, or a window's upper end, is therefore no sign that it's stable. In the other limit, if its carbon can also become graphite with no barrier, which may be too easy, the precursor alone first goes on depositing at 400 °C in rev-vdW-DF2. Only bare C atoms and chains become graphite, so any other fragments can jam the face, and delay that by over 100 K. Up to 400 °C the film is etched as MoCl4 in only some functionals (400 °C in RPBE), so that may be their error. Near or below the simulated amounts of N*, DFT's layers rebuild the face or react, so their saturation is unsure, and a real face may go on reacting.", "rev-vdW-DF2": {"outcomes": {"50 to 350 °C": "no growth of MoSi2, with solid Si3N4 favoured", "375 to 425 °C": "self-limited growth, off the film's composition, with solid Si3N4 favoured", "450 to 500 °C": "self-limited growth, off the film's composition", "525 °C": "etching, with solid MoC favoured", "550 °C": "etching, with solid MoC favoured; a dose converts or removes nearly all of the main solid within reach, so the amounts may depend on that assumed depth", "575 to 650 °C": "etching, with solid C favoured; a dose converts or removes nearly all of the main solid within reach, so the amounts may depend on that assumed depth"}, "°C": [100, 150, 200, 250, 300, 350, 400], "Mo in a cycle": [0, 0.011, 0, 0, 0.016, 0.11, 0.36], "Si in a cycle": [0, 0.022, 0.0079, 0, 0.032, 0.14, 0.14], "Mo from the precursor alone, with no sink for its carbon": [0, 0.022, 0, 0.005, 0, 0.01, 0.025], "Mo from the precursor alone, if its residues can form solids, and its carbon graphite, with no barrier": [0, 0.018, 0.015, 0.027, 0.0063, 0.028, 0.25], "still_changing_in_the_last_cycle": "150 °C", "C left in broken ligands by its first dose": [5.0, 4.9, 5.1, 4.6, 2.4, 1.8, 2.0], "at_350_°C_where_the_cycles_give_no_growth": {"left_on_each_nm2": {"N*": 4.6, "Si*": 0.62, "Cl*": 0.36}, "most_limiting_step": "2 N* → N2*, in the dose and purge of SiCl4. Its barrier on the bare face is 2.87 eV. Made ten times faster both ways, it raises the growth a few cycles later from 0.11 to 0.4, the most of 26 tried that pile up no residue. Over the last 20 of 200 more cycles the mean growth is 0.4 with that haste, and 0.11 without."}}, "r²SCAN+rVV10": {"outcomes": {"50 to 550 °C": "no growth of MoSi2, with solid Si3N4 favoured", "575 °C": "no growth of MoSi2", "600 to 625 °C": "etching", "650 °C": "etching; a dose converts or removes nearly all of the main solid within reach, so the amounts may depend on that assumed depth"}, "°C": [100, 150, 200, 250, 300, 350, 400], "Mo in a cycle": [0, 0.013, 0, 0, 0, 0, 0.0062], "Si in a cycle": [0, 0.027, 0.0074, 0.0057, 0, 0, 0.013], "Mo from the precursor alone, with no sink for its carbon": [0, 0.0087, 0, 0, 0, 0, 0], "Mo from the precursor alone, if its residues can form solids, and its carbon graphite, with no barrier": [0, 0.0098, 0, 0, 0.0085, 0.005, 0.0052], "still_changing_in_the_last_cycle": "150 to 175 °C", "C left in broken ligands by its first dose": [4.7, 4.5, 4.3, 5.1, 4.3, 2.1, 1.7], "at_400_°C_where_the_cycles_give_no_growth": {"left_on_each_nm2": {"N*": 5.1, "Si*": 2.5}, "most_limiting_step": "2 N* → N2*, in the dose and purge of SiCl4. Its barrier on the bare face is 3.35 eV. Made ten times faster both ways, it raises the growth a few cycles later from 0.0062 to 0.015, the most of 30 tried that pile up no residue. Over the last 20 of 200 more cycles the mean growth is 0.026 with that haste, and 0.006 without."}}, "optB88-vdW": {"outcomes": {"50 to 375 °C": "no growth of MoSi2, with solid Si3N4 favoured", "400 to 450 °C": "self-limited growth, off the film's composition, with solid Si3N4 favoured", "475 °C": "self-limited growth, off the film's composition, with solid Mo2N favoured", "500 °C": "etching", "525 °C": "etching; a dose converts or removes nearly all of the main solid within reach, so the amounts may depend on that assumed depth", "550 to 600 °C": "etching, with solid C favoured; a dose converts or removes nearly all of the main solid within reach, so the amounts may depend on that assumed depth", "625 to 650 °C": "etching, with solid C favoured; a dose converts or removes nearly all of the main solid within reach, so the amounts may depend on that assumed depth; the precursor by itself deposits more if its residues can form MoC"}, "°C": [100, 150, 200, 250, 300, 350, 400], "Mo in a cycle": [0, 0.02, 0, 0, 0.018, 0.053, 0.3], "Si in a cycle": [0, 0.033, 0, 0, 0.032, 0.028, 0.094], "Mo from the precursor alone, with no sink for its carbon": [0, 0.0086, 0.023, 0, 0.0084, 0.0091, 0.027], "Mo from the precursor alone, if its residues can form solids, and its carbon graphite, with no barrier": [0, 0.0093, 0.026, 0.013, 0.013, 0.017, 0.17], "still_changing_in_the_last_cycle": "175 and 275 to 300 °C", "earlier_cycles_that_did_grow_where_the_last_doesn't,_if_ten_or_more": {"175 °C": 13, "225 °C": 10}, "C left in broken ligands by its first dose": [5.0, 5.0, 5.1, 4.3, 1.6, 2.1, 2.4], "at_375_°C_where_the_cycles_give_no_growth": {"left_on_each_nm2": {"N*": 5.2, "Cl*": 0.55}, "most_limiting_step": "2 N* → N2*, in the dose and purge of SiCl4. Its barrier on the bare face is 2.92 eV. Made ten times faster both ways, it raises the growth a few cycles later from 0.14 to 0.49, the most of 25 tried that pile up no residue. Over the last 20 of 200 more cycles the mean growth is 0.49 with that haste, and 0.14 without."}}, "RPBE": {"outcomes": {"50 to 375 °C": "no growth of MoSi2", "400 °C": "etching", "425 to 650 °C": "etching; a dose converts or removes nearly all of the main solid within reach, so the amounts may depend on that assumed depth"}, "°C": [100, 150, 200, 250, 300, 350, 400], "Mo in a cycle": [0, 0, 0, 0, 0, 0, -0.61], "Si in a cycle": [-0.1, -0.089, 0, 0, 0, 0, -1.2], "Mo from the precursor alone, with no sink for its carbon": [0, 0, 0, 0, 0, 0, 0], "Mo from the precursor alone, if its residues can form solids, and its carbon graphite, with no barrier": [0, 0, 0, 0, 0, 0, 0], "where_the_film_loses_almost_only_Si,_which_can't_last": "50 to 175 °C", "C left in broken ligands by its first dose": [0, 0, 0, 0, 0, 0, 0], "at_375_°C_where_the_cycles_give_no_growth": {"left_on_each_nm2": {}}}, "rev-vdW-DF2, if every adsorbate crowds every other": {"50 to 325 °C": "no growth of MoSi2, with solid Si3N4 favoured", "350 to 375 °C": "self-limited growth, off the film's composition, with solid Si3N4 favoured", "400 °C": "self-limited growth, off the film's composition, with solid Mo2N favoured", "425 to 500 °C": "self-limited growth, off the film's composition, with solid MoC favoured", "525 °C": "no growth of MoSi2, with solid MoC favoured", "550 °C": "etching, with solid MoC favoured", "575 °C": "etching, with solid MoC favoured; a dose converts or removes nearly all of the main solid within reach, so the amounts may depend on that assumed depth", "600 to 625 °C": "etching, with solid C favoured; a dose converts or removes nearly all of the main solid within reach, so the amounts may depend on that assumed depth", "650 °C": "etching, with solid C favoured; a dose converts or removes nearly all of the main solid within reach, so the amounts may depend on that assumed depth; the precursor by itself deposits more if its residues can form MoC"}, "rev-vdW-DF2, if a metal atom can join or leave the film with one halogen, as at a kink": {"50 to 350 °C": "no growth of MoSi2, with solid Si3N4 favoured", "375 °C": "self-limited growth, off the film's composition, with solid Si3N4 favoured; a dose converts or removes nearly all of the main solid within reach, so the amounts may depend on that assumed depth", "400 °C": "self-limited growth, off the film's composition, with solid Si3N4 favoured", "425 °C": "self-limited growth, off the film's composition, with solid MoN favoured", "450 °C": "self-limited growth, off the film's composition", "475 °C": "no growth of MoSi2", "500 °C": "etching", "525 °C": "etching, with solid MoC favoured; a dose converts or removes nearly all of the main solid within reach, so the amounts may depend on that assumed depth", "550 to 650 °C": "etching, with solid C favoured; a dose converts or removes nearly all of the main solid within reach, so the amounts may depend on that assumed depth"}}, "one_simulated_cycle": {"about": "Cycle 66 of rev-vdW-DF2's simulation at 400 °C, on each nm². Only the largest amounts are given.", "doses": [{"dose": "Mo((CH3)3CN)2(N(CH3)2)2", "gases_given_off_less_taken_up": {"H2(g)": 1.9, "CH3C(CH2)CH3(g)": 0.72, "HCN(g)": 0.62, "Mo((CH3)3CN)2(N(CH3)2)2(g)": -0.36, "N2(g)": 0.11, "CH3NCH2(g)": 0.1}, "left_after_its_purge": {"N*": 3.5, "C*": 0.5, "C2*": 0.058}, "change_in_solids": {"Mo3Si(s)": 0.27, "Mo5Si3(s)": -0.088}}, {"dose": "SiCl4", "gases_given_off_less_taken_up": {"SiCl4(g)": -2.2, "SiCl2(g)": 2.0, "N2(g)": 0.17}, "left_after_its_purge": {"Cl*": 4.3, "N*": 3.2, "C*": 0.48, "MoCl4*": 0.081, "C2*": 0.063}, "change_in_solids": {"Mo3Si(s)": -0.25, "Mo5Si3(s)": 0.13}}, {"dose": "H2", "gases_given_off_less_taken_up": {"HCl(g)": 4.6, "H2(g)": -3.3, "CH4(g)": 0.47, "N2(g)": 0.066, "C2H2(g)": 0.035, "C2H4(g)": 0.026, "HCN(g)": 0.016}, "left_after_its_purge": {"N*": 3.0}, "change_in_solids": {"Mo3Si(s)": 0.073, "Mo5Si3(s)": -0.028}}]}, "simulated_window_up_to_400_°C": {"rev-vdW-DF2": "none", "r²SCAN+rVV10": "none", "optB88-vdW": "none", "RPBE": "none", "agreement": "No functional has one.", "rev-vdW-DF2, if every adsorbate crowds every other": "none", "rev-vdW-DF2, if a metal atom can join or leave the film with one halogen, as at a kink": "none", "self-limited growth, without the window's other conditions": {"rev-vdW-DF2": "375 to 400 °C", "r²SCAN+rVV10": "none", "optB88-vdW": "400 °C", "RPBE": "none"}}}